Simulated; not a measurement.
{"formula": "CaRhAsO6", "space_group": "P-31c", "property": "band gap", "method": {"name": "HSE06, without phonons or spin–orbit coupling", "program": "dft", "known_error": "In our one test on a magnet of a 4d or 5d metal HSE06's gap was about 2 eV wider than the measured one, and in 44 magnetic insulators of 3d metals it missed by 0.7 eV on average."}, "notes": ["The least direct gap is taken within one spin.", "HSE06's band edges were sought on its k-mesh, at points where the ground state's bands lie at or near their edges, and where its own levels pointed to a narrower gap. So a place that symmetry doesn't fix is usually taken from those bands, and is only rough.", "An atomic sphere holds only a third to three quarters of a 4d or 5d ion's spin.", "Coordinates of k are in the reciprocal axes of the conventional cell.", "The remaining notes are on the crystal's structure and ground state.", "Without a U, r²SCAN can turn an insulating oxide or halide with moments into a metal.", "r²SCAN can give a metal moments that are too large, or that the real one lacks, and can choose the wrong order."], "caution": "Some of these results are doubtful; see the notes after them.", "structure": {"cell": {"a": 5.003, "c": 10.056}, "sites": [["Ca", "2b", 0, 0, 0], ["Rh", "2c", "1/3", "2/3", 0.25], ["As", "2d", "2/3", "1/3", 0.25], ["O", "12i", 0.0171, 0.3784, 0.6472]], "relaxed_in": "r²SCAN", "starting_structure": "a calculated one from the Alexandria database"}, "values": {"band_gap_eV": 1.1, "gap_type": "indirect", "valence_top_at": "near k = (0.33, 0.33, 0.18)", "conduction_bottom_at": "M", "least_direct_gap_eV": 1.14, "least_direct_gap_at": "near k = (0.33, 0.33, 0.35)", "sizes_of_the_largest_moments_within_atomic_spheres_μB": {"Rh": 0.95, "O": 0.12}}, "ground_state": {"method": "r²SCAN", "program": "dft", "energy_above_hull_meV_per_atom": 92, "band_gap_eV": 0.0, "magnetic_order": "ferromagnetic", "kind_of_order_is_decided_in_this_method": false}, "notes_on_the_results": {"notes": ["Both edges belong to the minority spin.", "HSE06 can hold up moments and open a false gap in a compound of a 4d or 5d metal that is really a metal, as many ruthenates and molybdates are.", "The structure was relaxed as a metal's, since r²SCAN leaves it no gap.", "The remaining notes are on the crystal's structure and ground state.", "The magnetic order is undecided, since the lowest states are too close to rank with confidence.", "The Rh ions lie on a symmetry axis and, by a rough count from the net moment, may have their d level partly filled. Uniform strains that split it led to no clearly lower state, but no run started from a Jahn–Teller distortion that alternates from ion to ion. So r²SCAN could have missed a gap that needs such a distortion, or an order of the orbitals or charges.", "The ground state leaves out spin–orbit coupling, which is strong on Rh, and can change or remove the moments, and with them the order and any gap."]}, "run_times": {"this_property": ["HSE06 single point with band energies, 2 runs (18 atoms, 75 k-points, spin-polarised): 87 s (bands at 10 k-points) and 1.9 min (bands at 18 k-points) on 16 vCPUs (AMD EPYC)."]}}